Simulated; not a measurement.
{"formula": "Li4AgCrCl8", "space_group": "Cmmm", "property": "magnetocrystalline anisotropy and orbital moments", "method": {"name": "r²SCAN with spin–orbit coupling, in the projected form, by second variation", "program": "dft", "known_error": "On insulators with first-row d³ or high-spin d⁵ ions in our tests, it missed the measured anisotropy by up to 0.35 meV per magnetic atom. On eight of those in the DFT code, second variation missed by up to 0.13 meV, which was half of that crystal's measured value, and gave the wrong sign for one with a tiny anisotropy. r²SCAN has no unique form for spins that can tilt. On 60 random magnets with small cells, in the DFT code but with older PAW data and coarser k-meshes, the spin–orbit part in its multicollinear form, which we trust less, differed from the projected form's by a median of 21%, and had the other sign for 6. In the projected form, second variation came within 10% of self-consistent runs for 56 of the 58 of those that had both."}, "notes": ["These values belong to the calculated collinear order, which may well not be the real one, and another order would have others.", "The anisotropy is for 0 K, and includes the dipolar energy. We haven't tested the orbital moments against measurements.", "The remaining notes are on the crystal's structure and ground state.", "In our tests on five chlorides and bromides, the gap in r²SCAN with a U was up to 1.5 eV too narrow.", "r²SCAN+U can choose the wrong magnetic order, or give one to a crystal that really has none."], "caution": "Some of these results are doubtful; see the notes after them.", "values": {"anisotropy_constant_MJ_per_m3": 0.011, "anisotropy_energy_meV_per_magnetic_atom": 0.019, "easy_axis": "c", "hard_axis": "b", "direction_is_clear_of_the_known_error": false, "spin_magnetisation_T": 0.13, "orbital_moments_μB": {"spins along c": {"Cr": -0.015}, "spins along a": {"Cr": -0.016}}}, "structure": {"cell": {"a": 7.227, "b": 10.198, "c": 7.522}, "sites": [["Li", "8m", 0.25, 0.25, 0.2329], ["Ag", "2a", 0, 0, 0], ["Cr", "2d", 0, 0, 0.5], ["Cl", "4i", 0, 0.2655, 0], ["Cl", "4j", 0, 0.2317, 0.5], ["Cl", "8o", 0.2361, 0, 0.2823]], "relaxed_in": "r²SCAN+U (U = 1 eV on Cr)", "starting_structure": "a calculated one, made by putting other elements into a structure from the Materials Project or the Crystallography Open Database and relaxing it with the learned potential PET-OMat"}, "ground_state": {"method": "r²SCAN+U", "program": "dft", "energy_above_hull_meV_per_atom": 15, "magnetic_order": "ferromagnetic", "kind_of_order_is_decided_in_this_method": false}, "notes_on_the_results": {"notes": ["Spin–orbit coupling is added to the collinear state by second variation. In r²SCAN the spin moments within atomic spheres are Cr 2.71 μB. This calculation leaves out the U, so its moments and gap differ from the ground state's. Without spin–orbit coupling, and on a rough k-mesh, the gap is about 1.9 eV.", "The easiest direction comes out as c. Spins along a cost 0.0194 meV per magnetic atom more, and along b, the hardest, 0.0211. The barrier between the first two is K = 0.0112 MJ/m³, to within about 0.0001 from the k-points and their smearing. K is less than semilocal functionals usually miss by in an insulator, so which direction is easier isn't settled.", "In meV per magnetic atom, the energy along a less that along c is made of +0.0222 from spin–orbit coupling in second variation and −0.0027 from the dipolar fields between the atoms (without a sample's shape). Half the change in each element's spin–orbit energy is Li +0.0000, Ag +0.0044, Cr +0.0178, Cl +0.0000. That splits what two elements cause together equally between them, and would add up to the first part if second order were exact.", "Orbital moments are means over a site's atoms, projected on orthogonalised (Löwdin) atomic orbitals, in second variation, and positive where parallel to the atom's spin.", "The anisotropy field 2|K|/M would be 0.224 T and the hardness 0.94, but no field, magnetic hardness or energy product is given as a value, since K's sign isn't settled.", "The dipolar part is summed over the spin density of the run without spin–orbit coupling. It leaves out each atom's field on itself, taking an atom to be all the points that lie nearest to it. With touching spheres as the atoms, it would be −0.0020 meV per magnetic atom, in place of −0.0027.", "In its projected form, r²SCAN sees the spin density only along the direction that is being tested, so a tilt of the spins away from that direction has no exchange field.", "The finest k-mesh has 360 points, with a smearing of 0.05 eV. The directions are compared by their free energies at that smearing. The PAW data and the cutoff, of 528 eV, are the defaults of the DFT code.", "The remaining notes are on the crystal's structure and ground state.", "The magnetic order is undecided, since the lowest states are too close to rank with confidence."]}, "run_times": {"this_property": ["r²SCAN single point (14 atoms, 45 k-points, spin-polarised): 14 s on 4 vCPUs (Intel Xeon).", "NumPy and SciPy, dipolar sum over the spin density: 14 s on 4 vCPUs (Intel Xeon).", "r²SCAN single point with force-theorem magnetic anisotropy, continued from the converged state (14 atoms, 45 k-points, 360-point k-mesh for the non-self-consistent bands, spin-polarised): 1.9 min on 4 vCPUs (Intel Xeon).", "Together these used 9.5 vCPU-minutes."]}}